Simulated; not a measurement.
{"formula": "LaAuIn", "space_group": "P-62m", "property": "plasma frequency and Fermi velocity", "method": {"name": "r²SCAN", "program": "The DFT code and BoltzTraP2 26.3.1", "known_error": "In our tests on 28 metals, its plasma frequencies missed the measured ones by 13% in the median and were mostly too high, most of all in the magnets Fe and FeSn, at 1.7 and 2.6 times the measured."}, "notes": ["BoltzTraP2 interpolated the bands from 96 irreducible k-points. The sums over the Fermi surface are at 300 K, without spin–orbit coupling. The plasma frequency is Drude's, unscreened. All electrons are taken to have one mean free path λ, which isn't calculated. Correlations that make electrons heavier are left out."], "caution": "The crystal's structure or ground state is in some doubt; see the notes after the results.", "values": {"plasma_frequency_eV": 2.76, "rms_fermi_velocity_1e5_m_per_s": 4.14, "resistivity_times_mean_free_path_1e-16_ohm_m2": 27.7, "lowest_plasma_frequency_eV": 2.11, "highest_plasma_frequency_eV": 3.73, "resistivity_times_mean_free_path_along_best_axis_1e-16_ohm_m2": 15.9, "resistivity_times_mean_free_path_along_worst_axis_1e-16_ohm_m2": 44.2}, "structure": {"cell": {"a": 7.854, "c": 4.287}, "sites": [["La", "3f", 0.4137, 0, 0], ["Au", "1a", 0, 0, 0], ["Au", "2d", "1/3", "2/3", 0.5], ["In", "3g", 0.7542, 0, 0.5]], "relaxed_in": "r²SCAN", "starting_structure": "a measured one from the Crystallography Open Database"}, "ground_state": {"method": "r²SCAN", "program": "dft", "energy_above_hull_meV_per_atom": 0, "magnetic_order": "none"}, "notes_on_the_results": {"notes": ["The plasma frequency is 2.11 eV in the ab plane and 3.73 along c, with a root mean square of 2.76.", "The resistivity times λ is 44.2 × 10⁻¹⁶ Ω m² in the ab plane and 15.9 along c, with a harmonic mean of 27.7.", "The remaining notes are on the crystal's structure and ground state.", "Learned potentials relaxed some other structures of this formula and put them higher, and DFT didn't calculate them, so one may still be lower."]}, "run_times": {"this_property": ["r²SCAN single point with band energies (9 atoms, 225 k-points, bands at 42 k-points): 62 s on 4 vCPUs (AMD EPYC).", "r²SCAN single point with band energies, 2 runs (9 atoms, 225 k-points): 11 s (bands at 96 k-points) and 24 s (bands at 320 k-points) on 16 vCPUs (AMD EPYC).", "BoltzTraP2, band interpolation and Boltzmann transport, 2 runs (9 atoms): 4 s (7 bands, 42 irreducible k-points) and 4 s (8 bands, 96 irreducible k-points) on 4 vCPUs (Intel Xeon).", "Together these used 14 vCPU-minutes."]}}